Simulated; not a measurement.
{"formula": "YNiPb", "space_group": "Pnma", "property": "phonon spectrum", "method": {"name": "harmonic phonons by finite displacements in r²SCAN", "program": "The DFT code for the forces and phonopy 4.13 for the interpolation, with our own scripts for the force constants and sums", "known_error": "In our tests on crystals that r²SCAN makes metals without moments, the entropy at 298 K was typically 2% from the measured one and at worst 13% too low (13 crystals), the highest optical frequency at Γ, without any longitudinal shift, typically 4% and at worst 14% (14), and the zone's boundary wasn't tested."}, "notes": ["The force constants are from frozen waves at 9 distinct wavevectors, on a superlattice that is at least 17 Å across.", "The electrons are smeared by 0.15 eV, which weakens any anomaly that comes from the Fermi surface.", "The sums over the modes are given whether or not the crystal survives to each temperature, and leave out anharmonicity, thermal expansion and the electrons' part.", "The k-points can move a metal's low modes far: in our tests a denser mesh raised one by half in one metal, and made a large imaginary one real in another.", "An instability that the Fermi surface causes between the calculated wavevectors could be missed, as could a weak one to a uniform strain.", "The Debye temperature is that of a Debye spectrum with the same mean frequency, and can lie far from the usual one, which rests on the sound waves.", "The dispersion's lines are in the reciprocal axes of the conventional cell, and run from Γ up to the wave that doubles the primitive cell. A point with * is interpolated, which is least sure for the lowest branches, and can make a real mode imaginary.", "Wavevectors q are in the reciprocal axes of the conventional cell.", "The vibrations are calculated without spin–orbit coupling, which can shift them with such heavy atoms."], "caution": "The crystal's structure or ground state is in some doubt; see the notes after the results.", "structure": {"cell": {"a": 7.201, "b": 4.528, "c": 7.762}, "sites": [["Y", "4c", 0.0123, 0.25, 0.2052], ["Ni", "4c", 0.2966, 0.25, 0.9172], ["Pb", "4c", 0.1934, 0.25, 0.588]], "relaxed_in": "r²SCAN", "starting_structure": "a calculated one from the Open Quantum Materials Database"}, "values": {"has_imaginary_modes": false, "highest_frequency_cm-1": 191, "optical_frequencies_at_gamma_cm-1": [48, 50, 71, 73, 73, 74, 76, 78, 87, 92, 99, 100, 113, 119, 123, 125, 125, 134, 137, 138, 139, 145, 150, 165, 166, 169, 171, 177, 179, 185, 186, 187, 189], "frequencies_at_zone_boundary_cm-1": {"q = (0, 0, 1/2)": [37, 37, 44, 44, 66, 66, 69, 69, 75, 75, 83, 83, 96, 96, 107, 107, 120, 120, 123, 123, 134, 134, 142, 142, 143, 143, 160, 160, 174, 174, 182, 182, 184, 184, 188, 188], "q = (0, 1/2, 1/2)": [43, 43, 44, 44, 68, 68, 71, 71, 76, 76, 96, 96, 103, 103, 108, 108, 111, 111, 129, 129, 130, 130, 137, 137, 146, 146, 171, 171, 175, 175, 176, 176, 180, 180, 188, 188], "q = (0, 1/2, 0)": [45, 45, 56, 56, 67, 67, 67, 67, 76, 76, 93, 93, 104, 104, 105, 105, 114, 114, 130, 130, 132, 132, 139, 139, 153, 153, 157, 157, 169, 169, 181, 181, 185, 185, 189, 189], "q = (1/2, 0, 0)": [47, 47, 48, 48, 62, 62, 62, 62, 70, 70, 82, 82, 104, 104, 110, 110, 123, 123, 130, 130, 138, 138, 144, 144, 148, 148, 156, 156, 170, 170, 178, 178, 185, 185, 188, 188], "q = (1/2, 0, 1/2)": [49, 49, 52, 52, 54, 54, 61, 61, 85, 85, 90, 90, 101, 101, 103, 103, 128, 128, 128, 128, 132, 132, 140, 140, 146, 146, 151, 151, 177, 177, 178, 178, 185, 185, 188, 188], "q = (1/2, 1/2, 0)": [52, 52, 52, 52, 71, 71, 71, 71, 85, 85, 85, 85, 104, 104, 104, 104, 123, 123, 123, 123, 144, 144, 144, 144, 153, 153, 153, 153, 173, 173, 173, 173, 186, 186, 186, 186], "q = (1/2, 1/2, 1/2)": [53, 53, 53, 53, 63, 63, 63, 63, 86, 86, 86, 86, 103, 103, 103, 103, 122, 122, 122, 122, 144, 144, 144, 144, 154, 154, 154, 154, 176, 176, 176, 176, 183, 183, 183, 183]}, "dispersion_cm-1": {"(ζ, 0, 0)": {"ζ = 0": [0, 0, 0, 48, 50, 71, 73, 73, 74, 76, 78, 87, 92, 99, 100, 113, 119, 123, 125, 125, 134, 137, 138, 139, 145, 150, 165, 166, 169, 171, 177, 179, 185, 186, 187, 189], "ζ = 1/4*": [25, 25, 42, 52, 53, 64, 66, 70, 72, 77, 81, 82, 97, 101, 108, 114, 116, 126, 130, 131, 131, 135, 141, 143, 144, 149, 160, 167, 168, 170, 177, 179, 185, 185, 187, 189], "ζ = 1/2": [47, 47, 48, 48, 62, 62, 62, 62, 70, 70, 82, 82, 104, 104, 110, 110, 123, 123, 130, 130, 138, 138, 144, 144, 148, 148, 156, 156, 170, 170, 178, 178, 185, 185, 188, 188]}, "(0, ζ, 0)": {"ζ = 0": [0, 0, 0, 48, 50, 71, 73, 73, 74, 76, 78, 87, 92, 99, 100, 113, 119, 123, 125, 125, 134, 137, 138, 139, 145, 150, 165, 166, 169, 171, 177, 179, 185, 186, 187, 189], "ζ = 1/4*": [38, 39, 52, 62, 63, 63, 67, 68, 82, 82, 82, 87, 94, 97, 101, 111, 112, 120, 127, 129, 129, 132, 145, 145, 152, 155, 157, 162, 163, 165, 178, 180, 183, 188, 191, 191], "ζ = 1/2": [45, 45, 56, 56, 67, 67, 67, 67, 76, 76, 93, 93, 104, 104, 105, 105, 114, 114, 130, 130, 132, 132, 139, 139, 153, 153, 157, 157, 169, 169, 181, 181, 185, 185, 189, 189]}, "(0, 0, ζ)": {"ζ = 0": [0, 0, 0, 48, 50, 71, 73, 73, 74, 76, 78, 87, 92, 99, 100, 113, 119, 123, 125, 125, 134, 137, 138, 139, 145, 150, 165, 166, 169, 171, 177, 179, 185, 186, 187, 189], "ζ = 1/4*": [21, 23, 40, 46, 52, 67, 70, 74, 75, 76, 78, 87, 95, 101, 101, 113, 115, 123, 124, 124, 133, 135, 140, 141, 144, 147, 162, 163, 170, 177, 178, 181, 184, 185, 188, 189], "ζ = 1/2": [37, 37, 44, 44, 66, 66, 69, 69, 75, 75, 83, 83, 96, 96, 107, 107, 120, 120, 123, 123, 134, 134, 142, 142, 143, 143, 160, 160, 174, 174, 182, 182, 184, 184, 188, 188]}}, "density_of_states": {"bin_width_cm-1": 10, "percent_of_modes": [0, 0, 0, 1, 4, 7, 7, 6, 6, 4, 8, 4, 8, 7, 9, 5, 4, 8, 11, 1]}, "mean_frequency_cm-1": 120, "mean_frequency_by_element_cm-1": {"Y": 125, "Ni": 138, "Pb": 95}, "debye_temperature_of_the_mean_frequency_K": 229, "widest_gap_cm-1": 0, "zero_point_energy_meV_per_atom": 22.2, "vibrational_free_energy_meV_per_atom": {"50 K": 21, "100 K": 15, "200 K": -11, "298 K": -48, "600 K": -207, "1000 K": -478}, "vibrational_entropy_J_per_K_mol_atoms": {"50 K": 6.1, "100 K": 16.8, "200 K": 31.8, "298 K": 41.3, "600 K": 58.5, "1000 K": 71.2}, "isochoric_heat_capacity_J_per_K_mol_atoms": {"50 K": 11.0, "100 K": 19.3, "200 K": 23.3, "298 K": 24.2, "600 K": 24.7, "1000 K": 24.9}, "isochoric_specific_heat_at_298_K_J_per_g_K": 0.204, "mean_on_site_force_constant_N_per_m": {"Y": 88, "Ni": 73, "Pb": 137}, "rms_displacement_along_one_axis_at_298_K_Å": {"Y": 0.094, "Ni": 0.106, "Pb": 0.087}, "rms_displacement_along_one_axis_at_0_K_Å": {"Y": 0.042, "Ni": 0.049, "Pb": 0.033}, "rms_displacement_by_axis_at_298_K_Å": {"Y": {"a": 0.085, "b": 0.1, "c": 0.096}, "Ni": {"a": 0.124, "b": 0.095, "c": 0.096}, "Pb": {"a": 0.095, "b": 0.081, "c": 0.086}}}, "ground_state": {"method": "r²SCAN", "program": "dft", "energy_above_hull_meV_per_atom": 0, "magnetic_order": "none"}, "notes_on_the_results": {"notes": ["The zone's boundary is listed only where a wave doubles the cell. The softest mode there has 61% of its kinetic energy on Pb, 23% on Y and 16% on Ni, and moves the atoms mostly along b.", "The spectrum has no gap wider than 6 cm⁻¹.", "The remaining notes are on the crystal's structure and ground state.", "Learned potentials relaxed some other structures of this formula and put them higher, and DFT didn't calculate them, so one may still be lower."]}, "run_times": {"this_property": ["r²SCAN single point, 69 runs: from 9 s (12 atoms, 432 k-points) to 7.6 min (48 atoms, 108 k-points) on 16 vCPUs, summing to 1.7 h.", "phonopy, phonon spectrum and thermal properties from given force constants (12 atoms): 2 s on 4 vCPUs (AMD EPYC).", "phonopy, phonon density of states from given force constants (12 atoms): 2 s on 4 vCPUs (AMD EPYC).", "phonopy, phonon dispersion from given force constants (12 atoms): 2 s on 4 vCPUs (AMD EPYC).", "Together these used 27 vCPU-hours."]}}